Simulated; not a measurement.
{"formula": "KCu2TiCl8", "space_group": "P-1", "property": "relaxed structure and formation energy", "method": {"name": "r²SCAN+U+rVV10 (U = 3 eV on Cu and 1.4 eV on Ti)", "program": "dft", "known_error": "On oxides, oxysalts and halides of mono- and divalent Cu in our tests, each left out of the fit of its elements' energies, it missed measured formation enthalpies by 0.02 eV per atom on average. Its competing phases and elements may have used any of our builds. Put on one zero, their energies agreed within 0.13 meV per atom in nine of ten, but about one magnetic run in fifty ended in another state."}, "notes": ["The hull is built from a list of measured and predicted phases of these elements, in the same method. Most of those were relaxed by a learned potential and then loosely by DFT, which in a few left the potential's cell as it was.", "The energies of the metals with a U, and of O₂, F₂ and Cl₂, each have a shift that is fitted to measured formation enthalpies.", "A label such as Cl1 counts that element's sites, in the structure's order.", "The formation energy is relative to bcc K, Cu's fitted energy, Ti's fitted energy and Cl₂'s fitted energy.", "Our list of phases has no other structure of this formula, so none was compared.", "Its gap is called direct or indirect in the zone of the magnetic cell, which is twice as large as the crystal's primitive cell and folds its bands.", "In our tests on five chlorides and bromides, the gap in r²SCAN with a U was up to 1.5 eV too narrow.", "r²SCAN+U+rVV10 can choose the wrong magnetic order, or give one to a crystal that really has none."], "caution": "Some of these results are doubtful; see the notes after them.", "structure": {"cell": {"a": 5.98, "b": 6.426, "c": 8.192, "alpha": 71.6, "beta": 80.41, "gamma": 82.85}, "sites": [["K", "1a", 0, 0, 0], ["Cu", "2i", 0.4801, 0.5196, 0.8139], ["Ti", "1g", 0, 0.5, 0.5], ["Cl", "2i", 0.0872, 0.5102, 0.7736], ["Cl", "2i", 0.1557, 0.8295, 0.3633], ["Cl", "2i", 0.3559, 0.3018, 0.4552], ["Cl", "2i", 0.5036, 0.7735, 0.9528]], "relaxed_in": "r²SCAN+U+rVV10 (U = 3 eV on Cu and 1.4 eV on Ti)", "before_relaxation": {"source": "a calculated one from the Alexandria database", "space_group": "P-1", "cell": {"a": 6.146, "b": 6.86, "c": 8.5, "alpha": 70.03, "beta": 81.91, "gamma": 83.71}, "sites": [["K", "1a", 0, 0, 0], ["Cu", "2i", 0.4856, 0.5211, 0.8168], ["Ti", "1g", 0, 0.5, 0.5], ["Cl", "2i", 0.1163, 0.484, 0.7641], ["Cl", "2i", 0.1493, 0.8161, 0.3688], ["Cl", "2i", 0.3404, 0.3177, 0.4392], ["Cl", "2i", 0.4891, 0.7621, 0.9533]]}}, "values": {"formation_energy_eV_per_atom": -1.382, "energy_above_hull_meV_per_atom": 46, "band_gap_eV": 0.41, "gap_is_direct": false, "least_direct_gap_eV": 0.44, "density_g_per_cm3": 2.81, "volume_Å3_per_atom": 24.47, "magnetic_order": "antiferromagnetic", "kind_of_order_is_decided_in_this_method": true, "net_moment_μB_per_formula_unit": 0.0, "dimensions_of_bonding": 3, "is_polar": false, "nearest_neighbours_Å": {"Cu–Cl": 2.23, "Ti–Cl": 2.29, "K–Cl": 3.09}, "neighbours": {"K": "8 Cl at 3.09 to 3.59 Å [2 more Cl at 4.07 Å]", "Cu": "4 Cl at 2.23 to 2.44 Å [CuCl₄, with angles of 96 to 147°]", "Ti": "6 Cl (2 at 2.29, 2 at 2.38 and 2 at 2.41 Å) [TiCl₆ octahedron]", "Cl1": "1 Ti at 2.41 Å, 1 Cu at 2.44 Å (Ti–Cl–Cu 120°) and 1 K at 3.28 Å", "Cl2": "1 Ti at 2.29 Å and 1 K at 3.09 Å", "Cl3": "1 Cu at 2.26 Å and 1 Ti at 2.38 Å (Cu–Cl–Ti 106°)", "Cl4": "2 Cu at 2.23 and 2.29 Å (84° apart) and 2 K at 3.20 and 3.59 Å"}, "shortest_distances_of_other_pairs_Å": {"Cu–Cu": 3.03, "Cu–Ti": 3.71}, "lowest_mixture_of_other_formulas": [{"formula": "K2TiCl6", "space_group": "Fm-3m", "share_of_atoms": 0.375, "formation_energy_eV_per_atom": -2.035, "structure_is_from": "the Materials Project"}, {"formula": "Cu13Cl15", "space_group": "Cm", "share_of_atoms": 0.212, "formation_energy_eV_per_atom": -0.716, "structure_is_by_analogy": true}, {"formula": "TiCl4", "space_group": "P2/c", "share_of_atoms": 0.208, "formation_energy_eV_per_atom": -1.724, "structure_is_by_analogy": true}, {"formula": "CuCl2", "space_group": "C2/m", "share_of_atoms": 0.204, "formation_energy_eV_per_atom": -0.754, "structure_is_from": "the Materials Project"}], "energy_above_that_mixture_meV_per_atom": 46}, "notes_on_the_results": {"notes": ["DFT reaches this structure both by itself and after a learned potential has taken the relaxation's first steps. No distortion of lower symmetry was looked for, except any that an order of spins or orbitals brings, so the crystal may be unstable against one.", "Through its 4 Cl, Cu shares an edge with 1 Cu, and corners with 2 Ti. Through its 6 Cl, Ti shares corners with 4 Cu. That count leaves out K.", "The TiCl₄ in the mixture lies 19 meV per atom below a measured form, which is in space group P2_1/c (COD 2201249).", "Occupations of the d shells' natural orbitals, out of 1 for each spin, with U = 3 eV on Cu and 1.4 eV on Ti: Cu, majority 1.00 × 3, 0.99 × 2 and minority 1.00 × 2, 0.99 × 2, 0.70; Ti, 0.36, 0.32, 0.18, 0.17, 0.15 in both spins.", "The electrons with a U may settle in several states, and this is the lowest that a search found in this cell."]}, "run_times": {"relaxation_and_ground_state": ["The learned potential PET-MAD, first guess at the structure, which DFT may not use (12 atoms): 14 s on 4 vCPUs (AMD EPYC).", "r²SCAN+U+rVV10 single point, 38 runs: from 7 s (12 atoms, 75 k-points, light settings) to 65 s (24 atoms, 75 k-points, spin-polarised) on 16 vCPUs, summing to 16 min.", "r²SCAN+U+rVV10 search for the lowest filling of the orbitals, 2 runs (12 atoms, 12 k-points, spin-polarised, light settings): 52 to 71 s each on 4 vCPUs (Intel Xeon).", "r²SCAN+U+rVV10 search for the lowest filling of the orbitals (24 atoms, 8 k-points, spin-polarised, light settings): 26 s on 16 vCPUs (Intel Xeon).", "r²SCAN+U+rVV10 relaxation, 3 runs (12 atoms, spin-polarised): from 11 s (36 k-points, 2 steps) to 53 s (144 k-points, 6 steps) on 16 vCPUs (Intel Xeon), summing to 81 s.", "r²SCAN+U+rVV10 single point with band energies, 3 runs (24 atoms, 75 k-points, spin-polarised): from 23 s (bands at 38 k-points) to 5.0 min (bands at 156 k-points) on 16 vCPUs, summing to 6.3 min.", "Together these used 6.6 vCPU-hours."]}}